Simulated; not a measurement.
{"series": "The ions of M(CO)3(NCMe), in the gas", "what_changes": "the central atom, M", "about": "These values are gathered from the members' own records, and the series may have further members that aren't given here. A pair of members is compared in the methods that have both. The methods disagree on it if two put it in opposite orders, each by more than any stated margin, and it's otherwise too close to tell if one is within that margin. Signs are counted likewise. A percentage is null where the mean size is within the margin. Agreement between methods doesn't show that they're right.", "quantities": [{"quantity": "the vertical ionisation energy, in eV", "methods_and_checks": ["Single points in PySCF, in a triple-zeta basis with diffuse functions (quadruple zeta for CCSD(T)), on ωB97X-D3(BJ) structures, with a shared spin–orbit shift and, unless the value is vertical, zero-point energy. A member may never have been made. The check that follows covers only the members that are marked as within it. On 24 measured vertical ionisation energies of transition metals' compounds (d⁰ and d¹⁰ halides and oxides, metallocenes and two carbonyls), ωB97M-V is off by a mean of 0.22 eV (2.3%), which passes the limit of 5% that was set beforehand, as do its trends."], "members": [{"member": "Fe(CO)3(NCMe)", "note": "In the reference determinant of B2GP-PLYP-D3(BJ), Fe(CO)3(NCMe) is a mixture of spins (⟨S²⟩ is 2.77, against 2.00 for a pure triplet), which makes B2GP-PLYP-D3(BJ) less sure.", "ωB97M-V": 6.62, "PBE0-D3(BJ)": 6.85, "r²SCAN-D4": 7.33, "B2GP-PLYP-D3(BJ)": 6.63}, {"member": "Ru(CO)3(NCMe)", "ωB97M-V": 7.15, "PBE0-D3(BJ)": 7.34, "r²SCAN-D4": 7.48, "B2GP-PLYP-D3(BJ)": 7.7}, {"member": "Ni(CO)3(NCMe)", "note": "The double hybrid lies 1.50 eV outside the other functionals' range for this value. Either side may be wrong, as where one determinant describes a species badly.", "ωB97M-V": 7.09, "PBE0-D3(BJ)": 7.25, "r²SCAN-D4": 7.79, "B2GP-PLYP-D3(BJ)": 9.29}], "agreement": {"margin": 0.05, "all methods": {"on_each_member's_sign": {"agree": 3, "disagree": 0}, "on_each_pair's_order": {"agree": 2, "disagree": 1}}, "PBE0-D3(BJ) against ωB97M-V": {"on_each_member's_sign": {"agree": 3, "disagree": 0}, "on_each_pair's_order": {"agree": 3, "disagree": 0}, "mean_difference": 0.193, "mean_absolute_difference_as_percent_of_the_mean_size": 2.8, "mean_absolute_difference_in_changes_between_members_as_percent_of_their_mean_size": 13.2}, "r²SCAN-D4 against ωB97M-V": {"on_each_member's_sign": {"agree": 3, "disagree": 0}, "on_each_pair's_order": {"agree": 2, "disagree": 1}, "mean_difference": 0.58, "mean_absolute_difference_as_percent_of_the_mean_size": 8.3, "mean_absolute_difference_in_changes_between_members_as_percent_of_their_mean_size": 71.7}, "B2GP-PLYP-D3(BJ) against ωB97M-V": {"on_each_member's_sign": {"agree": 3, "disagree": 0}, "on_each_pair's_order": {"agree": 2, "disagree": 1}, "mean_difference": 0.92, "mean_absolute_difference_as_percent_of_the_mean_size": 13.2, "mean_absolute_difference_in_changes_between_members_as_percent_of_their_mean_size": 413.2}}}, {"quantity": "the adiabatic ionisation energy, in eV", "methods_and_checks": ["Single points in PySCF, in a triple-zeta basis with diffuse functions (quadruple zeta for CCSD(T)), on ωB97X-D3(BJ) structures, with a shared spin–orbit shift and, unless the value is vertical, zero-point energy. A member may never have been made. Each ion has the lowest form that any start reached. Other isomers weren't searched for, and may lie lower. The check that follows covers only the members that are marked as within it. On 23 measured adiabatic ionisation energies of transition metals' compounds (small oxides, carbonyls, Cp compounds and three monofluorides), ωB97M-V is off by a mean of 0.22 eV (2.9%), which passes the limit of 5% that was set beforehand, as do its trends."], "members": [{"member": "Fe(CO)3(NCMe)", "note": "The methods disagree on the spin of Fe(CO)3(NCMe)⁺: the doublet is lower in r²SCAN-D4 and B2GP-PLYP-D3(BJ), by up to 0.28 eV. The relaxed Fe(CO)3(NCMe)⁺ is taken as the quartet in every method. In the reference determinant of B2GP-PLYP-D3(BJ), Fe(CO)3(NCMe) is a mixture of spins (⟨S²⟩ is 2.77, against 2.00 for a pure triplet), which makes B2GP-PLYP-D3(BJ) less sure.", "ωB97M-V": 5.84, "PBE0-D3(BJ)": 6.27, "r²SCAN-D4": 7.0, "B2GP-PLYP-D3(BJ)": 6.12}, {"member": "Ru(CO)3(NCMe)", "note": "ωB97M-V lies 0.31 eV outside the other functionals' range for this value, so the main value is unsure. In smaller compounds of transition metals where it did so, CCSD(T) usually lay towards the others.", "ωB97M-V": 6.21, "PBE0-D3(BJ)": 6.52, "r²SCAN-D4": 6.76, "B2GP-PLYP-D3(BJ)": 6.91}, {"member": "Ni(CO)3(NCMe)", "note": "ωB97M-V lies 0.30 eV outside the other functionals' range for this value, so the main value is unsure. In smaller compounds of transition metals where it did so, CCSD(T) usually lay towards the others. The double hybrid lies 1.39 eV outside the other functionals' range for this value. Either side may be wrong, as where one determinant describes a species badly.", "ωB97M-V": 6.47, "PBE0-D3(BJ)": 6.78, "r²SCAN-D4": 7.57, "B2GP-PLYP-D3(BJ)": 8.96}], "agreement": {"margin": 0.05, "all methods": {"on_each_member's_sign": {"agree": 3, "disagree": 0}, "on_each_pair's_order": {"agree": 2, "disagree": 1}}, "PBE0-D3(BJ) against ωB97M-V": {"on_each_member's_sign": {"agree": 3, "disagree": 0}, "on_each_pair's_order": {"agree": 3, "disagree": 0}, "mean_difference": 0.35, "mean_absolute_difference_as_percent_of_the_mean_size": 5.7, "mean_absolute_difference_in_changes_between_members_as_percent_of_their_mean_size": 19.0}, "r²SCAN-D4 against ωB97M-V": {"on_each_member's_sign": {"agree": 3, "disagree": 0}, "on_each_pair's_order": {"agree": 2, "disagree": 1}, "mean_difference": 0.937, "mean_absolute_difference_as_percent_of_the_mean_size": 15.2, "mean_absolute_difference_in_changes_between_members_as_percent_of_their_mean_size": 96.8}, "B2GP-PLYP-D3(BJ) against ωB97M-V": {"on_each_member's_sign": {"agree": 3, "disagree": 0}, "on_each_pair's_order": {"agree": 3, "disagree": 0}, "mean_difference": 1.16, "mean_absolute_difference_as_percent_of_the_mean_size": 18.7, "mean_absolute_difference_in_changes_between_members_as_percent_of_their_mean_size": 350.8}}}, {"quantity": "the adiabatic electron affinity, in eV", "methods_and_checks": ["Single points in PySCF, in a triple-zeta basis with diffuse functions (quadruple zeta for CCSD(T)), on ωB97X-D3(BJ) structures, with a shared spin–orbit shift and, unless the value is vertical, zero-point energy. A member may never have been made. Each ion has the lowest form that any start reached. Other isomers weren't searched for, and may lie lower. The check that follows covers only the members that are marked as within it. On 36 measured adiabatic electron affinities of transition metals' compounds (mostly oxides and carbonyls, with only two halides), ωB97M-V is off by a mean of 0.20 eV (9.8%), which passes the limit of 12% that was set beforehand, as do its trends."], "members": [{"member": "Fe(CO)3(NCMe)", "note": "Fe(CO)3(NCMe)⁻ has 1 stretched or broken Fe–N bond (3.14 Å), 1 stretched or broken C–C bond (2.74 Å) and 2 new Fe–C contacts at a bonding distance (1.98, 2.05 Å). So this value isn't comparable with an intact ion's. That form came from a start with a ligand already split, which anions with most other ligands didn't have. The double hybrid lies 0.86 eV outside the other functionals' range for this value. Either side may be wrong, as where one determinant describes a species badly. In the reference determinant of B2GP-PLYP-D3(BJ), Fe(CO)3(NCMe) is a mixture of spins (⟨S²⟩ is 2.77, against 2.00 for a pure triplet), which makes B2GP-PLYP-D3(BJ) less sure. Its own record has more doubts.", "ωB97M-V": 1.93, "PBE0-D3(BJ)": 1.79, "r²SCAN-D4": 2.03, "B2GP-PLYP-D3(BJ)": 2.89}, {"member": "Ru(CO)3(NCMe)", "note": "Ru(CO)3(NCMe)⁻ has 1 stretched or broken Ru–N bond (3.25 Å), 1 stretched or broken C–C bond (2.86 Å) and 2 new Ru–C contacts at a bonding distance (2.09, 2.16 Å). So this value isn't comparable with an intact ion's. That form came from a start with a ligand already split, which anions with most other ligands didn't have.", "ωB97M-V": 2.02, "PBE0-D3(BJ)": 1.87, "r²SCAN-D4": 2.0, "B2GP-PLYP-D3(BJ)": 1.84}, {"member": "Ni(CO)3(NCMe)", "note": "Ni(CO)3(NCMe)⁻ has 1 stretched or broken Ni–N bond (6.30 Å). Without the long bond, its pieces are C3NiO3 (Hirshfeld charge -0.94) and C2H3N (Hirshfeld charge -0.06). So this value isn't comparable with an intact ion's. The double hybrid lies 0.68 eV outside the other functionals' range for this value. Either side may be wrong, as where one determinant describes a species badly. In the reference determinant of B2GP-PLYP-D3(BJ), Ni(CO)3(NCMe)⁻ is a mixture of spins (⟨S²⟩ is 1.01, against 0.75 for a pure doublet), which makes B2GP-PLYP-D3(BJ) less sure.", "ωB97M-V": 0.8, "PBE0-D3(BJ)": 1.05, "r²SCAN-D4": 1.1, "B2GP-PLYP-D3(BJ)": 0.12}], "agreement": {"margin": 0.05, "all methods": {"on_each_member's_sign": {"agree": 3, "disagree": 0}, "on_each_pair's_order": {"agree": 2, "disagree": 1}}, "PBE0-D3(BJ) against ωB97M-V": {"on_each_member's_sign": {"agree": 3, "disagree": 0}, "on_each_pair's_order": {"agree": 3, "disagree": 0}, "mean_difference": -0.0133, "mean_absolute_difference_as_percent_of_the_mean_size": 11.4, "mean_absolute_difference_in_changes_between_members_as_percent_of_their_mean_size": 32.8}, "r²SCAN-D4 against ωB97M-V": {"on_each_member's_sign": {"agree": 3, "disagree": 0}, "on_each_pair's_order": {"agree": 2, "disagree": 0, "too_close_to_tell": 1}, "mean_difference": 0.127, "mean_absolute_difference_as_percent_of_the_mean_size": 8.8, "mean_absolute_difference_in_changes_between_members_as_percent_of_their_mean_size": 26.2}, "B2GP-PLYP-D3(BJ) against ωB97M-V": {"on_each_member's_sign": {"agree": 3, "disagree": 0}, "on_each_pair's_order": {"agree": 2, "disagree": 1}, "mean_difference": 0.0333, "mean_absolute_difference_as_percent_of_the_mean_size": 38.3, "mean_absolute_difference_in_changes_between_members_as_percent_of_their_mean_size": 134.4}}}, {"quantity": "the peak of the total cross section for ionisation by electrons, in Å²", "methods_and_checks": ["The binary-encounter-Bethe (BEB) model, on PySCF's Hartree–Fock orbitals with its threshold moved to DFT's ionisation energy, or on G₀W₀'s levels from ωB97X-D3(BJ). Both have core potentials beyond Ne. On 1 measured peak cross section of a transition metal's compound, BEB on Hartree–Fock's levels is off by 0.30 Å² (2.0%), but that is too few to judge."], "members": [{"member": "Fe(CO)3(NCMe)", "note": "In the reference determinant of B2GP-PLYP-D3(BJ), Fe(CO)3(NCMe) is a mixture of spins (⟨S²⟩ is 2.77, against 2.00 for a pure triplet), which makes B2GP-PLYP-D3(BJ) less sure.", "BEB on Hartree–Fock's levels": 17.1, "BEB on G₀W₀'s levels": 20.8}, {"member": "Ru(CO)3(NCMe)", "BEB on Hartree–Fock's levels": 19.8, "BEB on G₀W₀'s levels": 23.3}, {"member": "Ni(CO)3(NCMe)", "BEB on Hartree–Fock's levels": 17.2, "BEB on G₀W₀'s levels": 20.3}], "agreement": {"BEB on G₀W₀'s levels against BEB on Hartree–Fock's levels": {"on_each_member's_sign": {"agree": 3, "disagree": 0}, "on_each_pair's_order": {"agree": 2, "disagree": 1}, "mean_difference": 3.43, "mean_absolute_difference_as_percent_of_the_mean_size": 19.0, "mean_absolute_difference_in_changes_between_members_as_percent_of_their_mean_size": 22.2}}}, {"quantity": "the mean static electronic polarisability, in Å³", "methods_and_checks": ["ωB97M-V without its VV10 term, in PySCF, with all electrons in x2c-TZVPPall and diffuse functions. The polarisability is the electronic part alone, from the dipole in small static fields. The check that follows covers only the members that are marked as within it. On 16 measured polarisabilities (of hydrides, halides, three metallocenes and OsO4), ωB97M-V is off by a mean of 0.31 Å³ (3.6%), which passes the limit of 6% that was set beforehand, as do its trends."], "members": [{"member": "Fe(CO)3(NCMe)", "note": "In the reference determinant of B2GP-PLYP-D3(BJ), Fe(CO)3(NCMe) is a mixture of spins (⟨S²⟩ is 2.77, against 2.00 for a pure triplet), which makes B2GP-PLYP-D3(BJ) less sure.", "ωB97M-V": 17.5}, {"member": "Ru(CO)3(NCMe)", "ωB97M-V": 18.5}, {"member": "Ni(CO)3(NCMe)", "ωB97M-V": 16.0}]}]}